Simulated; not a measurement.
{"formula": "K2InAs2", "space_group": "C2/m", "property": "optical response and colour of a metal", "method": {"name": "r²SCAN+rVV10", "program": "dft", "known_error": "In our tests on 21 metals, its reflectance near 633 nm missed the measured one by 4 percentage points in the median, but by 19 to 28 in copper, TiN and AuAl₂, and in an earlier test by 38 in VN."}, "notes": ["The spectrum is that of independent particles, without local fields or spin–orbit coupling. The free electrons' damping isn't calculated, but taken as 0.1 eV. The transitions between bands are smeared by 0.1 eV, and their lifetimes, which would smooth peaks and dips, are left out.", "A reflectance is a flat surface's at normal incidence, and the colour is that of its mirror reflection in daylight. They and ε are means over polarisations. The film is free-standing and has that mean ε, and the sunlight is AM1.5G. The sphere is far smaller than the wavelength, and a value for a range is a mean over photon energy."], "caution": "The crystal's structure or ground state is in some doubt; see the notes after the results.", "values": {"unscreened_plasma_energy_of_free_electrons_eV": null, "polarisation_of_plasmon_and_onset": "none, as they are those of the mean ε", "lowest_plasmon_eV": null, "interband_onset_eV": null, "reflectance_percent": {"450 nm": 33, "550 nm": 32, "633 nm": 31, "650 nm": 31}, "permittivity_at_633_nm": {"ε1": 11, "ε2": 4.9}, "interband_ε2": {"0.5 eV": 1.0, "0.75 eV": 0.71, "1 eV": 1.7, "1.25 eV": 2.3, "1.5 eV": 2.6, "2 eV": 5.2, "3 eV": 11, "5 eV": 8.2}, "colour_CIELAB": {"L*": 63, "a*": 1, "b*": -2, "C*": 2}, "sunlight_absorbed_by_an_opaque_piece_percent": 71, "daylight_through_a_10_nm_film_percent": 48, "width_of_hyperbolic_range_eV": 0.12, "absorption_of_a_small_sphere_in_water_um2_per_um3": {"400 to 700 nm": 7.7, "700 to 1350 nm": 2.0}, "mean_interband_ε2_from_800_to_2500_nm": 1.6}, "structure": {"cell": {"a": 13.557, "b": 4.594, "c": 10.927, "beta": 119.76}, "sites": [["K", "4i", 0.0159, 0, 0.1686], ["K", "4i", 0.1673, 0, 0.5855], ["In", "4i", 0.303, 0, 0.1478], ["As", "4i", 0.3299, 0, 0.9181], ["As", "4i", 0.4933, 0, 0.612]], "relaxed_in": "r²SCAN+rVV10", "starting_structure": "a calculated one from the Alexandria database"}, "ground_state": {"method": "r²SCAN+rVV10", "program": "dft", "energy_above_hull_meV_per_atom": 58, "magnetic_order": "none"}, "notes_on_the_results": {"notes": ["In this method it is a semimetal, whose few free carriers depend on how the Fermi level is smeared. Their plasma energy comes out about 0.9 eV (1.3 along b, 0.6 nearly perpendicular to the bc plane and 0.5 at 9° from c), which is too rough to count as a value, and the plasmon gets none either.", "Up to 8 eV, the mean ε₂ of the transitions between bands has local peaks of 11 at 3.1 eV and 9.7 at 4.6 eV. It is already over 1 at 0.3 eV, the lowest energy that is looked at, so no onset is given. But it falls under 1 higher up. Counting only energies below 5 eV, it stays there longest from 0.50 eV, and that stretch ends at 0.84 eV.", "At 633 nm, by axis, ε is 7.4 + 3.2i at 4° from a, 9.6 + 5.1i along b and 16 + 6.3i nearly perpendicular to the ab plane. Depending on the polarisation, the reflectance runs from 25 to 38%, a contrast of 14 points by the unrounded values.", "The absorption of a small sphere of it in water has no strong, clear peak between 0.5 and 5 eV, but rises to 63 μm² per μm³ by 5 eV. The sphere's plasmon needs ε₁ near −3.5 and a small ε₂.", "From 0.3 eV, the lowest energy that is looked at, to 0.42 eV the crystal is hyperbolic: ε₁ is negative for one polarisation and positive for another, and in both larger in size than ε₂. The loss matters least at 0.32 eV, where ε is −12 + 9.7i along b and 6.2 + 4.2i perpendicular to the ab plane. Its upper end is set by the negative ε₁, and just beyond it ε is −3.9 + 4.1i along b.", "The remaining notes are on the crystal's structure and ground state.", "The ground state's bands, in r²SCAN+rVV10, touch or overlap only slightly, and that functional can close a real gap."]}, "run_times": {"this_property": ["r²SCAN+rVV10 single point with independent-particle optics (10 atoms, 240 k-points, 142 bands, k·p interpolation between the k-points): 43 s on 16 vCPUs (Intel Xeon)."]}}